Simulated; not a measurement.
{"formula": "LaAuO", "space_group": "P4/nmm", "property": "spin–orbit splittings at the band edges", "method": {"name": "r²SCAN with spin–orbit coupling", "program": "dft", "known_error": "In our tests on 11 semiconductors with no atom heavier than tellurium, r²SCAN's split-off energies were typically 5% under the measured ones (in Carrier and Wei, arXiv:cond-mat/0403409), while its gaps are usually too narrow, and its spin splittings have had only one test against measurement (Sakano et al., arXiv:1205.3005)."}, "notes": ["The bands, and so the gap, were made self-consistent with spin–orbit coupling, with no atom moved.", "The crystal has an inversion, which with time reversal keeps every level twofold, so no band's spins are split.", "Coordinates of k are in the reciprocal axes of the conventional cell."], "caution": "The crystal's structure or ground state is in some doubt; see the notes after the results.", "values": {"r²SCAN_gap_without_the_coupling_eV": 0.49, "r²SCAN_gap_with_the_coupling_eV": 0.45, "valence_top_at": "Γ", "conduction_bottom_at": "near k = (0.49, 0.49, 0.03)", "valence_spin_splitting_meV": 0, "valence_spin_splitting_coefficient_α_eV_Å": 0, "conduction_spin_splitting_meV": 0, "conduction_spin_splitting_coefficient_α_eV_Å": 0}, "structure": {"origin_choice": 2, "cell": {"a": 4.05, "c": 7.562}, "sites": [["La", "2c", 0.25, 0.25, 0.1633], ["Au", "2c", 0.25, 0.25, 0.587], ["O", "2a", 0.75, 0.25, 0]], "relaxed_in": "r²SCAN", "starting_structure": "a calculated one, made by putting other elements into a structure from the Materials Project or the Crystallography Open Database and relaxing it with the learned potential PET-OMat"}, "ground_state": {"method": "r²SCAN", "program": "dft", "energy_above_hull_meV_per_atom": 0, "magnetic_order": "none"}, "notes_on_the_results": {"notes": ["Without the coupling, neither edge is a threefold level that lies clear of the other bands, so no split-off energy is given.", "The remaining notes are on the crystal's structure and ground state.", "In r²SCAN, a gap as narrow as this crystal's is often half the real one, or less."]}, "run_times": {"this_property": ["r²SCAN+SOC single point with band energies (6 atoms, 128 k-points, with a search for the band edges over many further k-points): 9 s on 16 vCPUs (AMD EPYC)."]}}